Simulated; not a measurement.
{"material": "amorphous Ge₆Se₇₄Te₂₀", "nominal_atomic_percent": {"Ge": 6.0, "Se": 74.0, "Te": 20.0}, "how_its_cells_were_made": "A learned potential (a NEP) cooled 6 melts of about 100 atoms (starting temperature 1200 K) at 0.7 K/ps, under 0.3 GPa, and another, PET-MAD, annealed them. VASP, in r²SCAN+rVV10 without spin, then relaxed each glass's atoms and volume at 0 K. The melts were cooled under a load, which was chosen to bring six trial glasses near their measured densities. So fast a quench leaves more disorder than a real glass has, and the composition may really crystallise or unmix.", "cell": "Number 6 of 6. One cell's values scatter about the glass's.", "atoms_in_the_cell": {"Ge": 6, "Se": 74, "Te": 20}, "structure": {"method": "A learned potential's quench, last relaxed in r²SCAN+rVV10 by our DFT code.", "cubic_cell_side_angstrom": 14.661, "positions_angstrom": {"Ge": [[5.67, 11.4, 6.66], [7.74, 10.26, 9.09], [10.31, 10.64, 10.77], [8.69, 2.03, 10.85], [7.05, 11.72, 2.1], [3.08, 1.94, 6.57]], "Se": [[2.25, 12.07, 9.8], [13.66, 3.89, 4.02], [10.84, 5.28, 6.27], [0.08, 8.89, 0.5], [10.97, 7.47, 0.58], [7.8, 6.04, 2.62], [8.9, 8.55, 0.56], [8.6, 3.36, 0.33], [5.59, 1.81, 8.58], [0.86, 1.6, 5.79], [2.68, 3.91, 10.59], [0.43, 14.19, 0.49], [13.57, 2.05, 2.54], [6.05, 10.01, 0.79], [8.62, 0.14, 0.84], [10.37, 1.82, 12.55], [2.29, 1.79, 13.76], [7.86, 0.2, 3.05], [7.72, 6.81, 13.88], [12.82, 0.49, 8.38], [6.7, 2.77, 11.99], [7.4, 3.63, 2.29], [11.61, 8.99, 3.79], [0.29, 10.01, 6.17], [1.98, 3.95, 12.84], [5.93, 7.91, 12.85], [3.03, 12.57, 1.44], [12.63, 11.77, 1.43], [5.89, 11.72, 9.01], [5.55, 11.48, 13.67], [3.64, 12.1, 5.77], [13.4, 0.33, 11.68], [5.66, 6.33, 9.37], [10.86, 5.56, 12.25], [8.46, 14.54, 9.91], [11.97, 8.92, 10.77], [13.45, 13.3, 4.99], [12.1, 8.22, 7.1], [14.21, 6.81, 14.17], [5.3, 6.7, 2.49], [10.93, 9.92, 5.9], [11.2, 1.42, 5.15], [0.42, 6.93, 12.0], [4.66, 4.85, 3.68], [10.91, 7.67, 9.05], [11.02, 0.01, 7.07], [9.11, 3.69, 9.2], [7.86, 10.51, 4.01], [13.18, 10.48, 14.22], [8.01, 6.2, 4.93], [3.28, 9.43, 11.43], [14.45, 4.69, 7.16], [7.58, 8.51, 7.46], [3.03, 4.28, 6.93], [5.53, 9.02, 6.41], [4.78, 1.25, 5.01], [12.25, 4.3, 7.92], [1.73, 5.69, 3.22], [8.9, 12.43, 0.7], [5.82, 13.66, 2.67], [13.9, 5.85, 2.79], [9.78, 11.42, 8.58], [2.96, 9.3, 3.55], [2.55, 7.46, 2.03], [10.76, 10.82, 2.51], [8.26, 9.55, 11.28], [3.11, 1.96, 2.63], [5.61, 0.66, 12.22], [2.55, 7.28, 8.15], [7.7, 12.16, 5.66], [6.46, 0.69, 6.74], [3.48, 0.74, 8.61], [10.88, 12.44, 12.2], [0.74, 0.87, 10.54]], "Te": [[0.14, 13.88, 6.91], [11.08, 3.44, 1.1], [2.18, 13.72, 11.74], [1.43, 11.16, 2.81], [8.5, 13.45, 12.22], [0.17, 6.86, 8.55], [2.99, 7.38, 12.82], [9.47, 3.24, 5.38], [13.53, 11.33, 7.96], [0.23, 10.49, 10.19], [4.7, 5.35, 11.38], [12.05, 3.48, 11.56], [5.38, 5.16, 6.17], [2.57, 9.93, 7.19], [4.63, 1.15, 14.56], [10.91, 5.78, 2.54], [3.05, 11.13, 13.74], [1.12, 0.53, 2.89], [8.6, 5.6, 10.83], [13.62, 1.38, 14.01]]}}, "density": {"method": "The volume that VASP's r²SCAN+rVV10 gave after the learned potential's quench.", "known_error": "It was about 4% under the measured density in 32 chalcogenide glasses and films.", "g_per_cm3": 4.65}, "thermal_conductivity": {"method": "Calculated by the harmonic theory of Allen and Feldman, in r²SCAN+rVV10 without spin, by our plane-wave PAW DFT code. That relaxed the cell's atoms again at its volume, to 0.003 eV/Å, and found its force constants by perturbation theory, at 300 eV and Γ. They were interpolated to 4×4×4 wavevectors. The long-ranged forces of the Born charges are left out in this cell, where the filled and empty levels at that k-point, which may be a defect's, lie within 0.5 eV, and the levels there are smeared by 0.05 eV. A mode's diffusivity sums its couplings to the others by the heat flux, and we gave that sum's delta function a Gaussian's standard deviation of 0.32 meV, which is four spacings of the lower half of the modes. The modes have Bose–Einstein statistics, and the structure is frozen at every temperature. Anharmonicity, the long free paths of sound waves, any electrons' heat and a film's interfaces are left out.", "known_error": "It usually reads low, and it failed its check on changes. For about 35 chalcogenide glasses and films at room temperature, it gave a median of about 0.75 of the measured value, and 0.6 to 1.15 for eight in ten. Most bulk selenides read about 0.7, as did Ge₂Sb₂Te₅, the best-measured film, while one laboratory's films and two Te-rich glasses mostly read high. It followed the changes among bulk Ge–Ga–Se glasses, but among like tellurides it did worse than assuming none. Other temperatures are unchecked, and many such glasses soften or crystallise below 600 K.", "cautions": ["Some of these results are doubtful; see the notes after them."], "at_300_k_w_per_m_k": 0.14, "along_x_y_and_z_at_300_k_w_per_m_k": [0.174, 0.123, 0.123], "by_temperature_w_per_m_k": {"100 K": 0.13, "150 K": 0.136, "200 K": 0.138, "250 K": 0.139, "300 K": 0.14, "400 K": 0.141, "500 K": 0.141, "600 K": 0.141}, "notes_on_the_results": {"cautions": ["In this cell, some interpolated modes away from Γ are imaginary, and are left out."]}}, "run_times": ["r²SCAN+rVV10 relaxation, perturbation theory and Allen–Feldman sums in our DFT code (100 atoms): 1,195 s on 16 vCPUs (AMD EPYC)."]}